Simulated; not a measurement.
{"formula": "CaMgPb", "space_group": "Pnma", "property": "surface energy and work function", "of": {"face": "(1 0 1)", "termination": "Pb, with Ca at 0.10 Å beneath it as cut"}, "method": {"name": "r²SCAN on a slab", "program": "dft", "known_error": "In our r²SCAN tests, work functions were 0.2 eV too low on average and up to 0.7 (37 faces of 16 crystals), and five elements' mean surface energies within 21% of measurement; compounds' are untested."}, "notes": ["The surface stress is rough: in our test on one face of a metal, it went from 0.8 to 1.9 N/m with the mesh and the thickness.", "The cut breaks 10.7 Ca–Mg (3.71 to 3.74 Å), 10.7 Ca–Pb (3.28 to 3.32 Å), 7.1 Ca–Ca (4.03 Å) and 3.6 Mg–Pb (3.01 Å) bonds per nm², for the two new faces together.", "The slab is bare and stoichiometric. A learned potential (PET-OMat) chose its cut and starting positions, from which r²SCAN relaxed it. A reconstruction may have been missed, and no other thickness was tried.", "The values leave out spin–orbit coupling."], "caution": "The crystal's structure or ground state is in some doubt; see the notes after the results.", "structure": {"cell": {"a": 7.933, "b": 4.728, "c": 8.878}, "sites": [["Ca", "4c", 0.021, 0.25, 0.1828], ["Mg", "4c", 0.1406, 0.25, 0.561], ["Pb", "4c", 0.2629, 0.25, 0.8825]], "relaxed_in": "r²SCAN", "starting_structure": "a calculated one from the Materials Project", "slab": {"atoms": 24, "thickness_A": 11.8, "surface_cell": {"a": 4.73, "b": 11.91, "gamma": 90.0}}}, "values": {"surface_energy_J_per_m2": 0.72, "work_function_eV": 3.07, "tensile_surface_stress_averaged_over_directions_N_per_m": 0.3, "outer_atoms_move_out_from_slab_middle_A": {"Pb": 0.05}}, "ground_state": {"method": "r²SCAN", "program": "dft", "energy_above_hull_meV_per_atom": 0, "magnetic_order": "none"}, "notes_on_the_results": {"notes": ["The remaining notes are on the crystal's structure and ground state.", "The ground state's bands, in r²SCAN, touch or overlap only slightly, and that functional can close a real gap.", "Spin–orbit coupling takes the ground state's density of states at the Fermi level from 0.04 to 0.13 per eV per atom."]}, "run_times": {"this_property": ["The learned potential PET-OMat, first guess at the structure, which DFT may not use (12 atoms): 7 s on 4 vCPUs (AMD EPYC).", "The learned potential PET-OMat, screening and relaxations of candidate slabs, 3 runs (at most 112 atoms): from 30 s (1 face) to 3.4 min (13 faces) on 16 vCPUs, summing to 4.5 min.", "r²SCAN relaxation in a fixed cell, 3 runs (24 atoms, cell with vacuum): from 30 s (40 k-points, 5 steps) to 68 s (32 k-points, 5 steps) on 16 vCPUs (Intel Xeon), summing to 2.7 min.", "r²SCAN single point, 6 runs: from 26 s (12 atoms, 672 k-points) to 92 s (24 atoms, 84 k-points, cell with vacuum) on 16 vCPUs (Intel Xeon), summing to 4.4 min.", "Together these used 3.1 vCPU-hours.", "These runs were for 3 cuts of its faces together."]}}